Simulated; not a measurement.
{"formula": "KY3F10", "space_group": "Fm-3m", "property": "point defect", "of": {"defect": "Ba on K's site"}, "method": {"name": "HSE06 supercell at one k-point, with the atoms held where r²SCAN left them after a search in PBEsol, and corrected for its size", "program": "VASP 6.6.1, with our DFT code for the band gap and the permittivities, and pydefect 0.10.1 for the correction"}, "notes": ["Charges from +1 to −1 were calculated, in a supercell of 112 atoms whose images lie 11.5 Å apart. There, at one mean-value k-point, away from Γ, VASP relaxed nine defect structures with PBEsol, and then, with r²SCAN, the best at each charge that the defect held. A relaxation stops, often at its first step in the second functional, once it is predicted to gain under 4 meV more in the first or 8 meV in the second, and that gain is counted. One that runs out of steps may have up to 50 meV left. The size correction (after Kumagai and Oba) uses a static permittivity of 9.4.", "This Ba has its usual valence at a charge of +1, so at −1 the last electrons may be trapped on the host's atoms beside it. Only the nearest neighbours are listed, so longer bonds may be left out.", "The remaining notes are on the crystal's structure and ground state.", "The gap of a halide in r²SCAN is typically 25 to 35% too narrow, by our tests."], "caution": "Some of these results are doubtful; see the notes after them.", "values": {"host_band_gap_eV": 9.16, "stable_charges": [1, -1], "further_charges_may_be_stable": true, "transition_levels": [{"charges": "+1/-1", "above_valence_band_eV": 8.15, "below_conduction_band_eV": 1.01}]}, "structure": {"cell": {"a": 11.54}, "sites": [["K", "8c", 0.25, 0.25, 0.25], ["Y", "24e", 0.2599, 0, 0], ["F", "32f", 0.3879, 0.3879, 0.3879], ["F", "48h", 0, 0.1659, 0.1659]], "relaxed_in": "r²SCAN", "starting_structure": "a measured one from the Crystallography Open Database"}, "ground_state": {"method": "r²SCAN", "program": "our DFT code", "energy_above_hull_meV_per_atom": 0, "magnetic_order": "none"}, "notes_on_the_results": {"notes": ["VASP then ran HSE06 on four of the defect's structures and on the perfect cell, with the atoms held. Those are the states that were stable in r²SCAN or might become so, and the hybrid hasn't tested any other charge. The valence-band top is the perfect cell's highest level, moved by r²SCAN's step from its k-point to the true top, and the gap of 9.2 eV is HSE06's by our DFT code.", "As the Fermi level rises through the gap, the defect's charge goes from +1 to −1. (+1/−1) lies 8.15 eV above the valence-band top and 1.01 eV below the conduction-band bottom. It takes more than one electron at once, but there the charge 0 lies 0.01 eV higher, so near that a negative U isn't shown.", "Counting from the valence-band top, the study from r²SCAN's energies, in the same gap, has (+1/0) at 7.88 eV; (0/−1) unsettled at 8.14 eV. That study's energy at a charge of 0 isn't plain r²SCAN's, whose self-interaction tends to spread a carrier. The trapped electron's energy is taken from its orbital, as calculated in the same structure without that carrier. Not all of that study's levels are settled.", "At a charge of +1, it has 16 F at 2.69 to 3.14 Å, where K had 16 F at 2.76 to 3.19 Å. At a charge of −1, it has 16 F at 2.69 to 3.18 Å, where K had 16 F at 2.76 to 3.19 Å.", "With self-interaction taken out, the study in r²SCAN traps an electron 1.29 eV from the conduction-band bottom, at a charge of 0. Methods can differ by half an eV or more on such a carrier, even on one structure.", "HSE06 often makes so wide a gap too narrow, by a few tenths of an eV or, in the widest, by over 2 eV, so levels may lie further from one edge or both than is given, and one just inside the true gap may be missed."], "on_the_method": {"known_error": "Twenty donors' levels were 0.13 eV from measured ones on average, but the eight deeper than 0.1 eV were 0.3 off and the worst 1.2."}}, "run_times": {"this_property": ["Our DFT code, r²SCAN single point (28 atoms, 3×3×3 k-mesh): 7 s on 4 vCPUs (AMD EPYC).", "Our DFT code, HSE06 single point (28 atoms, 16 k-points): 31 s on 16 vCPUs (AMD EPYC).", "Our DFT code, r²SCAN single point with band energies (28 atoms, 4×4×4 k-mesh, bands at 4 k-points): 10 s on 4 vCPUs (AMD EPYC).", "Our DFT code, r²SCAN DFPT Γ-point phonons, permittivity and Born charges with their ground state (28 atoms, 3×3×3 k-mesh, further k-points of its own for the field's response): 38 s on 16 vCPUs (AMD EPYC).", "pydefect, finite-size charge corrections, 15 runs: 2 to 4 s each on 4 vCPUs, summing to 37 s.", "Its runs, timed or not, include those on the perfect crystal, and the semilocal search for the defect's structures."]}}